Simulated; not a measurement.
{"formula": "CaPtIn3", "space_group": "Pnma", "property": "Bader charges", "method": {"name": "r²SCAN, with Bader's analysis of the density", "program": "our DFT code", "known_error": "In our tests on over 100 crystals, our DFT code's and VASP's mean charges of an element differed by 0.01 e in the median, and by about 0.3 e at most, in perchlorates, where our DFT code's match a calculation with all the electrons."}, "notes": ["Sites are numbered by element in the order of the structure's list, and are given only where an element's atoms differ by 0.05 e or more.", "A Bader charge is not an oxidation state: in a salt it's usually smaller, and in an alloy it also counts how the atoms share the space.", "Our own script averages the atoms' charges, and gives any maximum of the density on a bond between two like atoms of a non-metal or metalloid to those atoms.", "Electrons between the atoms, as in an electride, count as an atom's unless the density has a maximum there.", "The values leave out spin–orbit coupling."], "values": {"mean_charges_e": {"Ca": 1.39, "Pt": -1.48, "In": 0.03}, "charges_of_unlike_sites_e": {"In1": 0.23, "In2": -0.15, "In3": 0.01}, "mean_basin_volumes_Å3": {"Ca": 15.4, "Pt": 26.3, "In": 25.6}}, "structure": {"cell": {"a": 9.016, "b": 4.413, "c": 11.896}, "sites": [["Ca", "4c", 0.199, 0.25, 0.001], ["Pt", "4c", 0.1207, 0.25, 0.6397], ["In", "4c", 0.057, 0.25, 0.4125], ["In", "4c", 0.3483, 0.25, 0.2898], ["In", "4c", 0.4088, 0.25, 0.6965]], "relaxed_in": "r²SCAN", "starting_structure": "a calculated one from the Alexandria database"}, "ground_state": {"method": "r²SCAN", "program": "our DFT code", "energy_above_hull_meV_per_atom": 45, "magnetic_order": "none"}, "run_times": {"this_property": ["Our DFT code, r²SCAN single point with Bader charges (20 atoms, 192 k-points): 51 s on 16 vCPUs (Intel Xeon)."]}}